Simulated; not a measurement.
{"formula": "LaVN3", "space_group": "P1", "property": "spin–orbit splittings at the band edges", "method": {"name": "r²SCAN with spin–orbit coupling", "program": "dft", "known_error": "In our tests on 11 semiconductors with no atom heavier than tellurium, r²SCAN's split-off energies were typically 5% under the measured ones (in Carrier and Wei, arXiv:cond-mat/0403409), while its gaps are usually too narrow, and its spin splittings have had only one test against measurement (Sakano et al., arXiv:1205.3005)."}, "notes": ["The bands, and so the gap, were made self-consistent with spin–orbit coupling, with no atom moved.", "Coordinates of k are in the reciprocal axes of the conventional cell.", "The remaining notes are on the crystal's structure and ground state.", "The gap in r²SCAN is typically 20 to 30% too narrow, by our tests."], "caution": "The crystal's structure or ground state is in some doubt; see the notes after the results.", "structure": {"cell": {"a": 3.886, "b": 5.56, "c": 7.179, "alpha": 69.41, "beta": 84.16, "gamma": 89.3}, "sites": [["La", "1a", 0, 0, 0], ["La", "1a", 0.3984, 0.6735, 0.5982], ["V", "1a", 0.5015, 0.4671, 0.0692], ["V", "1a", 0.8787, 0.1902, 0.4084], ["N", "1a", 0.1456, 0.2172, 0.6044], ["N", "1a", 0.4471, 0.2218, 0.495], ["N", "1a", 0.5132, 0.7759, 0.9066], ["N", "1a", 0.5174, 0.3007, 0.9111], ["N", "1a", 0.9206, 0.8749, 0.3935], ["N", "1a", 0.9738, 0.4281, 0.1539]], "relaxed_in": "r²SCAN", "starting_structure": "a calculated one from the Alexandria database"}, "values": {"r²SCAN_gap_without_the_coupling_eV": 1.47, "r²SCAN_gap_with_the_coupling_eV": 1.46, "valence_top_at": "near k = (0.27, 0.4, 0.37)", "conduction_bottom_at": "near k = (−0.41, 0.45, 0.02)", "valence_spin_splitting_meV": 9, "conduction_spin_splitting_meV": 17}, "ground_state": {"method": "r²SCAN", "program": "dft", "energy_above_hull_meV_per_atom": 80, "magnetic_order": "none"}, "notes_on_the_results": {"notes": ["Without the coupling, neither edge is a threefold level that lies clear of the other bands, so no split-off energy is given.", "Spins at the valence edge: the band's two branches lie 9.5 meV apart. The edge is a valley away from the k-points at which time reversal makes them meet, so it has no linear coefficient.", "Spins at the conduction edge: the band's two branches lie 17 meV apart. The edge lies 0.163 Å⁻¹ from the zone-boundary point k = (0.5, −0.5, 0), where time reversal makes them meet, and 15 meV lower than the band there. The mean of the two branches is lower at the edge too, and without the coupling the edge already lies 0.16 Å⁻¹ from that point. So it has been moved by something besides the splitting, and no linear coefficient describes it. Close to that point the band's branches part by 2αk, with α of 0.09 eV Å roughly along [3 0 1], under 0.05 roughly along [3 −2 −2], and next to nothing at right angles to both, which doesn't count as the edge's.", "The remaining notes are on the crystal's structure and ground state.", "Another structure of this formula, one from the Materials Project in space group P1 too but with its atoms arranged differently, lies 28 meV per atom below the crystal."]}, "run_times": {"this_property": ["r²SCAN+SOC single point with band energies (10 atoms, 60 k-points, with a search for the band edges over many further k-points): 29 s on 16 vCPUs (AMD EPYC)."]}}